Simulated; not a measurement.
{"formula": "CaGa4", "space_group": "C2/m", "property": "Seebeck coefficient against doping and temperature", "of": {"carriers": "electrons"}, "method": {"name": "Boltzmann equation at a constant relaxation time, on HSE06's bands with spin–orbit coupling, as our own script fitted them to its levels and r²SCAN's", "program": "The DFT code and BoltzTraP2 26.3.1", "known_error": "In our tests on five undoped semimetals at 300 K, it had the wrong sign in two, and missed the measured coefficients by 8 to 79 μV/K, while it gave another, Fe₂VAl, a false gap of about 1 eV. In later tests with the DFT code on ScAs and WSi₂, whose bands overlap by over 1 eV, it had the right signs, and missed their small coefficients by up to 7 μV/K. Our only test on a doped crystal whose bands overlap by over 0.1 eV in r²SCAN was Cu₃SbSe₄, which is really a semiconductor, and there it missed measured coefficients by up to 370 μV/K."}, "notes": ["Each mass is that of one parabolic band with as many electrons and the same conductivity or Seebeck coefficient. Those are of the electrons alone, and count the undoped crystal's own among them.", "The values without an axis are for grains of all orientations side by side. In so low a symmetry the axes are the conductivity's principal ones, which are found anew at each doping and temperature.", "While one sign of carrier conducts, the coefficient depends on how the relaxation time changes with energy, and not on its length. The second set of values has scattering in proportion to the density of states, which in doped crystals missed measurements by more, nearly always falling short, and sometimes had the wrong sign. Among undoped semimetals it had the measured sign in CoSi, NbP, NbAs, TaAs and ScAs, but on r²SCAN's bands not in Fe₂VAl.", "Doping only moves the Fermi level in the static crystal's bands, which is crude at 10²¹ per cm³. Phonon drag and polarons are left out, and whether the crystal can be so doped or so heated isn't calculated."], "caution": "Some of these results are doubtful; see the notes after them.", "structure": {"cell": {"a": 6.146, "b": 6.092, "c": 6.07, "beta": 119.13}, "sites": [["Ca", "2a", 0, 0, 0], ["Ga", "4h", 0, 0.2313, 0.5], ["Ga", "4i", 0.4049, 0, 0.7689]], "relaxed_in": "r²SCAN", "starting_structure": "a calculated one from the Materials Project"}, "values": {"seebeck_coefficient_microvolt_per_K": null}, "ground_state": {"method": "r²SCAN", "program": "dft", "energy_above_hull_meV_per_atom": 0, "magnetic_order": "none"}, "notes_on_the_results": {"notes": ["The interpolation misses further points by about 38 meV and puts a band edge 51 meV beyond every calculated level, which is more than our check allows. So the figures are only a guide, and aren't counted as this crystal's values.", "The bands are r²SCAN's, corrected by a fit to HSE06's own levels at 102 k-points. Near the edges the fit misses a point that is left out of it by about 29 meV, on average.", "The bands have an overlap of 1.19 eV, against an overlap of 1.18 eV in r²SCAN with spin–orbit coupling. A narrow gap or an overlap can change much with the method, and these results with it.", "Within 0.3 eV of their bottom, the conduction bands have minima at a point near k = (0.21, 0, −0.17) (2 valleys). Here k is in the reciprocal axes of the conventional cell. Valleys with a barrier of under 15 meV between them count as one.", "BoltzTraP2 interpolated the bands from 647 k-points that symmetry leaves distinct, and misses further points in and around the overlap by about 38 meV.", "If the real crystal has a gap, even HSE06 may leave it too narrow or closed, since the structure was relaxed without one, which can move the bonds that set it.", "The undoped crystal's own electrons and holes change the coefficient by 10 μV/K or more up to 10²¹ per cm³ at 300 K, up to 10²¹ at 600 K and up to 10²¹ at 900 K, and the second set's often at heavier doping and lower temperature too. Those values hang on the overlap, and on giving electrons and holes the same relaxation time.", "The undoped values hang on the overlap, and the coefficient above all on the assumption that electrons and holes have the same relaxation time. At 900 K the two sets disagree even in its sign, so the bands alone don't settle it.", "The highest power factor is sought among the dopings of 10¹⁷ to 10²¹ per cm³ that give the coefficient the carriers' own sign, and leave the Fermi level within 0.5 eV of the overlap. At 300, 600 and 900 K it is still rising at one of those limits. At 300, 600 and 900 K its coefficient is under 100 μV/K in size, so the carriers' own conduction of heat would leave a poor thermoelectric."]}, "run_times": {"this_property": ["r²SCAN+SOC single point with band energies, 8 runs (5 atoms, 512 k-points): from 12 s (bands at 4 k-points) to 25 s (bands at 133 k-points) on 16 vCPUs (AMD EPYC), summing to 2.5 min.", "Gaussian-process model of a hybrid's correction to the bands, 5 runs: 1 to 2 s each on 4 vCPUs (Intel Xeon), summing to 7 s.", "HSE06+SOC single point with band energies, 4 runs (5 atoms, 72 k-points, light settings): from 4.2 min (bands at 18 k-points) to 6.5 min (bands at 23 k-points) on 16 vCPUs (AMD EPYC), summing to 21 min.", "BoltzTraP2, band interpolation and Boltzmann transport (5 atoms, 7 bands, 647 irreducible k-points): 11 s on 4 vCPUs (AMD EPYC).", "BoltzTraP2, band interpolation and search for valleys (5 atoms, 7 bands, 647 irreducible k-points): 8 s on 4 vCPUs (Intel Xeon).", "Together these used 6.4 vCPU-hours."]}}